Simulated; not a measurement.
{"formula": "Ce5Cr2S12", "space_group": "C2/m", "property": "magnetic ground state among collinear orders", "method": {"name": "r²SCAN", "program": "dft", "known_error": "On compounds of Ce, Yb and the actinides in our tests, it told rightly whether a magnet has a net moment or is an antiferromagnet in 29 of 41, and gave moments to 30 of 43 that have no magnetic order. Its competing phases and elements may have used any of our builds. Put on one zero, their energies agreed within 0.13 meV per atom in nine of ten, but about one magnetic run in fifty ended in another state."}, "notes": ["The moments are spins alone, and a site's is that within a sphere whose radius is about 0.4 of its atom's shortest bond.", "A label such as Ce1 counts that element's sites, in the structure's order.", "The polarisation is averaged over about 0.1 eV.", "r²SCAN leaves the 4f electron of trivalent Ce at the Fermi level, which can make an insulator a metal. A partly filled 4f shell has several states in r²SCAN, and a calculation can end in one that is up to 0.1 eV per atom above the lowest.", "Without a U, r²SCAN can turn an insulating sulfide or selenide with moments into a metal, as r²SCAN did GaV₄S₈ in our tests, though most such metals had no gap in HSE06 either.", "r²SCAN can give a metal moments that are too large, or that the real one lacks, and can choose the wrong order.", "The moment on Ce is the spin alone, without the orbital moment, which opposes the spin and is usually larger."], "caution": "Some of these results are doubtful; see the notes after them.", "structure": {"cell": {"a": 15.275, "b": 7.047, "c": 8.609, "beta": 106.63}, "sites": [["Ce", "2a", 0, 0, 0], ["Ce", "4i", 0.3049, 0, 0.1532], ["Ce", "4i", 0.3137, 0, 0.6554], ["Cr", "4h", 0, 0.2482, 0.5], ["S", "4i", 0.0009, 0, 0.3125], ["S", "4i", 0.4977, 0, 0.3044], ["S", "8j", 0.15, 0.2486, 0.0722], ["S", "8j", 0.1641, 0.2508, 0.5842]], "relaxed_in": "r²SCAN", "starting_structure": "a calculated one from the Alexandria database"}, "values": {"magnetic_order": "ferromagnetic", "kind_of_order_is_decided_in_this_method": true, "net_moment_μB_per_formula_unit": 8.0, "magnetisation_T": 0.21, "site_moments_μB": {"Ce1": 0.36, "Ce2": 0.62, "Ce3": 0.56, "Cr": 2.66, "S1": -0.1, "S2": -0.06, "S3": -0.04, "S4": -0.06}, "spin_polarisation_at_fermi_level_percent": 100, "whole_band_gap_of_the_insulating_spin_eV": 1.21, "list_of_orders": [{"order": "parallel spins", "energy_meV_per_magnetic_atom": 0}, {"order": "spins opposed in none of the Cr–Cr pairs at 3.50 Å, all at 3.55 Å, none of the Ce2–Ce3 pairs at 4.29 Å, none at 4.33 Å, half of the Ce2–Ce2 pairs at 4.43 Å and all of the Ce1–Ce2 pairs at 4.46 Å", "energy_meV_per_magnetic_atom": 5.1}, {"order": "spins opposed in none of the Cr–Cr pairs at 3.50 Å, none at 3.55 Å, none of the Ce2–Ce3 pairs at 4.29 Å, all at 4.33 Å and all of the Ce2–Ce2 pairs at 4.43 Å (0.6 μB on only 4/5 of the Ce)", "energy_meV_per_magnetic_atom": 5.1}, {"order": "spins opposed in all of the Cr–Cr pairs at 3.50 Å, none at 3.55 Å, none of the Ce2–Ce3 pairs at 4.29 Å, all at 4.33 Å and half of the Ce2–Ce2 pairs at 4.43 Å (0.6 μB on only 4/5 of the Ce)", "energy_meV_per_magnetic_atom": 8.0}]}, "ground_state": {"method": "r²SCAN", "program": "dft", "energy_above_hull_meV_per_atom": 27}, "notes_on_the_results": {"notes": ["By their coarse meshes of k-points, the list's energies can be several meV off.", "This is the lowest state found from 35 collinear starts. The list's distances and energies, per magnetic atom, are from rougher runs with fewer k-points, on the structure relaxed from parallel spins. With the two compared states relaxed and with the full k-points, the best other state lies 4.3 meV per magnetic atom higher. The list leaves out further states, from +5.9 up. The atoms that count as magnetic here are 4/5 of the Ce and all of the Cr.", "It is a half-metal, with its gap in the minority spin."]}}